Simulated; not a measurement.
{"series": "The ions of RhH(PF3)ₙ, in the gas", "what_changes": "the number of PF3 ligands, n", "about": "These values are gathered from the members' own records, and the series may have further members that aren't given here. A pair of members is compared in the methods that have both. The methods disagree on it if two put it in opposite orders, each by more than any stated margin, and it's otherwise too close to tell if one is within that margin. Signs are counted likewise. A percentage is null where the mean size is within the margin. Agreement between methods doesn't show that they're right.", "quantities": [{"quantity": "the vertical ionisation energy, in eV", "methods_and_checks": ["Single points in PySCF, in a triple-zeta basis with diffuse functions (quadruple zeta for CCSD(T)), on ωB97X-D3(BJ) structures, with a shared spin–orbit shift and, unless the value is vertical, zero-point energy. A member may never have been made. The check that follows covers only the members that are marked as within it. On 24 measured vertical ionisation energies of transition metals' compounds (d⁰ and d¹⁰ halides and oxides, metallocenes and two carbonyls), ωB97M-V is off by a mean of 0.22 eV (2.3%), which passes the limit of 5% that was set beforehand, as do its trends."], "members": [{"member": "RhH", "note": "In the reference determinant of B2GP-PLYP-D3(BJ), RhH⁺ at the neutral's structure is a mixture of spins (⟨S²⟩ is 0.98, against 0.75 for a pure doublet), which makes B2GP-PLYP-D3(BJ) less sure.", "ωB97M-V": 8.29, "PBE0-D3(BJ)": 8.56, "r²SCAN-D4": 8.7, "B2GP-PLYP-D3(BJ)": 8.55, "CCSD(T)": 8.4}, {"member": "RhH(PF3)", "ωB97M-V": 8.21, "PBE0-D3(BJ)": 8.2, "r²SCAN-D4": 8.2, "B2GP-PLYP-D3(BJ)": 8.43, "CCSD(T)": 8.4}, {"member": "RhH(PF3)2", "ωB97M-V": 8.84, "PBE0-D3(BJ)": 8.84, "r²SCAN-D4": 8.86, "B2GP-PLYP-D3(BJ)": 9.13}, {"member": "RhH(PF3)3", "ωB97M-V": 8.84, "PBE0-D3(BJ)": 8.79, "r²SCAN-D4": 8.78, "B2GP-PLYP-D3(BJ)": 9.14}, {"member": "RhH(PF3)4", "ωB97M-V": 9.49, "PBE0-D3(BJ)": 9.38, "r²SCAN-D4": 9.22, "B2GP-PLYP-D3(BJ)": 9.74}], "agreement": {"margin": 0.05, "all methods": {"on_each_member's_sign": {"agree": 5, "disagree": 0}, "on_each_pair's_order": {"agree": 8, "disagree": 0, "too_close_to_tell": 2}}, "PBE0-D3(BJ) against ωB97M-V": {"on_each_member's_sign": {"agree": 5, "disagree": 0}, "on_each_pair's_order": {"agree": 9, "disagree": 0, "too_close_to_tell": 1}, "mean_difference": 0.02, "mean_absolute_difference_as_percent_of_the_mean_size": 1.0, "mean_absolute_difference_in_changes_between_members_as_percent_of_their_mean_size": 26.0}, "r²SCAN-D4 against ωB97M-V": {"on_each_member's_sign": {"agree": 5, "disagree": 0}, "on_each_pair's_order": {"agree": 9, "disagree": 0, "too_close_to_tell": 1}, "mean_difference": 0.018, "mean_absolute_difference_as_percent_of_the_mean_size": 1.8, "mean_absolute_difference_in_changes_between_members_as_percent_of_their_mean_size": 46.3}, "B2GP-PLYP-D3(BJ) against ωB97M-V": {"on_each_member's_sign": {"agree": 5, "disagree": 0}, "on_each_pair's_order": {"agree": 9, "disagree": 0, "too_close_to_tell": 1}, "mean_difference": 0.264, "mean_absolute_difference_as_percent_of_the_mean_size": 3.0, "mean_absolute_difference_in_changes_between_members_as_percent_of_their_mean_size": 6.4}, "CCSD(T) against ωB97M-V": {"on_each_member's_sign": {"agree": 2, "disagree": 0}, "on_each_pair's_order": {"agree": 0, "disagree": 0, "too_close_to_tell": 1}, "mean_difference": 0.15, "mean_absolute_difference_as_percent_of_the_mean_size": 1.8, "mean_absolute_difference_in_changes_between_members_as_percent_of_their_mean_size": 100.0}}}, {"quantity": "the adiabatic ionisation energy, in eV", "methods_and_checks": ["Single points in PySCF, in a triple-zeta basis with diffuse functions (quadruple zeta for CCSD(T)), on ωB97X-D3(BJ) structures, with a shared spin–orbit shift and, unless the value is vertical, zero-point energy. A member may never have been made. Each ion has the lowest form that any start reached. Other isomers weren't searched for, and may lie lower. The check that follows covers only the members that are marked as within it. On 23 measured adiabatic ionisation energies of transition metals' compounds (small oxides, carbonyls, Cp compounds and three monofluorides), ωB97M-V is off by a mean of 0.22 eV (2.9%), which passes the limit of 5% that was set beforehand, as do its trends."], "members": [{"member": "RhH", "ωB97M-V": 8.26, "PBE0-D3(BJ)": 8.54, "r²SCAN-D4": 8.69, "B2GP-PLYP-D3(BJ)": 8.47, "CCSD(T)": 8.39}, {"member": "RhH(PF3)", "ωB97M-V": 7.89, "PBE0-D3(BJ)": 7.9, "r²SCAN-D4": 7.95, "B2GP-PLYP-D3(BJ)": 8.13, "CCSD(T)": 8.07}, {"member": "RhH(PF3)2", "ωB97M-V": 7.92, "PBE0-D3(BJ)": 7.92, "r²SCAN-D4": 8.01, "B2GP-PLYP-D3(BJ)": 8.19}, {"member": "RhH(PF3)3", "ωB97M-V": 8.31, "PBE0-D3(BJ)": 8.3, "r²SCAN-D4": 8.36, "B2GP-PLYP-D3(BJ)": 8.63}, {"member": "RhH(PF3)4", "ωB97M-V": 8.29, "PBE0-D3(BJ)": 8.2, "r²SCAN-D4": 8.15, "B2GP-PLYP-D3(BJ)": 8.51}], "agreement": {"margin": 0.05, "all methods": {"on_each_member's_sign": {"agree": 5, "disagree": 0}, "on_each_pair's_order": {"agree": 6, "disagree": 1, "too_close_to_tell": 3}}, "PBE0-D3(BJ) against ωB97M-V": {"on_each_member's_sign": {"agree": 5, "disagree": 0}, "on_each_pair's_order": {"agree": 6, "disagree": 0, "too_close_to_tell": 4}, "mean_difference": 0.038, "mean_absolute_difference_as_percent_of_the_mean_size": 1.0, "mean_absolute_difference_in_changes_between_members_as_percent_of_their_mean_size": 62.8}, "r²SCAN-D4 against ωB97M-V": {"on_each_member's_sign": {"agree": 5, "disagree": 0}, "on_each_pair's_order": {"agree": 6, "disagree": 0, "too_close_to_tell": 4}, "mean_difference": 0.098, "mean_absolute_difference_as_percent_of_the_mean_size": 1.9, "mean_absolute_difference_in_changes_between_members_as_percent_of_their_mean_size": 97.5}, "B2GP-PLYP-D3(BJ) against ωB97M-V": {"on_each_member's_sign": {"agree": 5, "disagree": 0}, "on_each_pair's_order": {"agree": 6, "disagree": 0, "too_close_to_tell": 4}, "mean_difference": 0.252, "mean_absolute_difference_as_percent_of_the_mean_size": 3.1, "mean_absolute_difference_in_changes_between_members_as_percent_of_their_mean_size": 22.3}, "CCSD(T) against ωB97M-V": {"on_each_member's_sign": {"agree": 2, "disagree": 0}, "on_each_pair's_order": {"agree": 1, "disagree": 0}, "mean_difference": 0.155, "mean_absolute_difference_as_percent_of_the_mean_size": 1.9, "mean_absolute_difference_in_changes_between_members_as_percent_of_their_mean_size": 13.5}}}, {"quantity": "the adiabatic electron affinity, in eV", "methods_and_checks": ["Single points in PySCF, in a triple-zeta basis with diffuse functions (quadruple zeta for CCSD(T)), on ωB97X-D3(BJ) structures, with a shared spin–orbit shift and, unless the value is vertical, zero-point energy. A member may never have been made. Each ion has the lowest form that any start reached. Other isomers weren't searched for, and may lie lower. The check that follows covers only the members that are marked as within it. On 36 measured adiabatic electron affinities of transition metals' compounds (mostly oxides and carbonyls, with only two halides), ωB97M-V is off by a mean of 0.20 eV (9.8%), which passes the limit of 12% that was set beforehand, as do its trends."], "members": [{"member": "RhH", "note": "In the reference determinant of CCSD(T), RhH⁻ is a mixture of spins (⟨S²⟩ is 1.13, against 0.75 for a pure doublet), which makes CCSD(T) and B2GP-PLYP-D3(BJ) less sure.", "ωB97M-V": 0.78, "PBE0-D3(BJ)": 0.8, "r²SCAN-D4": 0.91, "B2GP-PLYP-D3(BJ)": 0.62, "CCSD(T)": 0.95}, {"member": "RhH(PF3)", "ωB97M-V": 1.49, "PBE0-D3(BJ)": 1.42, "r²SCAN-D4": 1.42, "B2GP-PLYP-D3(BJ)": 1.5, "CCSD(T)": 1.43}, {"member": "RhH(PF3)2", "ωB97M-V": 1.7, "PBE0-D3(BJ)": 1.76, "r²SCAN-D4": 1.9, "B2GP-PLYP-D3(BJ)": 1.83}, {"member": "RhH(PF3)3", "ωB97M-V": 1.94, "PBE0-D3(BJ)": 1.98, "r²SCAN-D4": 2.12, "B2GP-PLYP-D3(BJ)": 2.06}, {"member": "RhH(PF3)4", "ωB97M-V": 1.01, "PBE0-D3(BJ)": 1.08, "r²SCAN-D4": 1.2, "B2GP-PLYP-D3(BJ)": 1.02}], "agreement": {"margin": 0.05, "all methods": {"on_each_member's_sign": {"agree": 5, "disagree": 0}, "on_each_pair's_order": {"agree": 10, "disagree": 0}}, "PBE0-D3(BJ) against ωB97M-V": {"on_each_member's_sign": {"agree": 5, "disagree": 0}, "on_each_pair's_order": {"agree": 10, "disagree": 0}, "mean_difference": 0.024, "mean_absolute_difference_as_percent_of_the_mean_size": 3.8, "mean_absolute_difference_in_changes_between_members_as_percent_of_their_mean_size": 10.6}, "r²SCAN-D4 against ωB97M-V": {"on_each_member's_sign": {"agree": 5, "disagree": 0}, "on_each_pair's_order": {"agree": 10, "disagree": 0}, "mean_difference": 0.126, "mean_absolute_difference_as_percent_of_the_mean_size": 11.1, "mean_absolute_difference_in_changes_between_members_as_percent_of_their_mean_size": 19.9}, "B2GP-PLYP-D3(BJ) against ωB97M-V": {"on_each_member's_sign": {"agree": 5, "disagree": 0}, "on_each_pair's_order": {"agree": 10, "disagree": 0}, "mean_difference": 0.022, "mean_absolute_difference_as_percent_of_the_mean_size": 6.2, "mean_absolute_difference_in_changes_between_members_as_percent_of_their_mean_size": 22.9}, "CCSD(T) against ωB97M-V": {"on_each_member's_sign": {"agree": 2, "disagree": 0}, "on_each_pair's_order": {"agree": 1, "disagree": 0}, "mean_difference": 0.055, "mean_absolute_difference_as_percent_of_the_mean_size": 10.1, "mean_absolute_difference_in_changes_between_members_as_percent_of_their_mean_size": 32.4}}}, {"quantity": "the peak of the total cross section for ionisation by electrons, in Å²", "methods_and_checks": ["The binary-encounter-Bethe (BEB) model, on PySCF's Hartree–Fock orbitals with its threshold moved to DFT's ionisation energy, or on G₀W₀'s levels from ωB97X-D3(BJ). Both have core potentials beyond Ne. On 1 measured peak cross section of a transition metal's compound, BEB on Hartree–Fock's levels is off by 0.30 Å² (2.0%), but that is too few to judge."], "members": [{"member": "RhH", "BEB on Hartree–Fock's levels": 6.45, "BEB on G₀W₀'s levels": 7.79}, {"member": "RhH(PF3)", "BEB on Hartree–Fock's levels": 11.4, "BEB on G₀W₀'s levels": 13.7}, {"member": "RhH(PF3)2", "BEB on Hartree–Fock's levels": 15.6, "BEB on G₀W₀'s levels": 18.9}, {"member": "RhH(PF3)3", "BEB on Hartree–Fock's levels": 19.8, "BEB on G₀W₀'s levels": 24.1}, {"member": "RhH(PF3)4", "BEB on Hartree–Fock's levels": 24.0, "BEB on G₀W₀'s levels": 29.2}], "agreement": {"BEB on G₀W₀'s levels against BEB on Hartree–Fock's levels": {"on_each_member's_sign": {"agree": 5, "disagree": 0}, "on_each_pair's_order": {"agree": 10, "disagree": 0}, "mean_difference": 3.29, "mean_absolute_difference_as_percent_of_the_mean_size": 21.3, "mean_absolute_difference_in_changes_between_members_as_percent_of_their_mean_size": 22.3}}}, {"quantity": "the mean static electronic polarisability, in Å³", "methods_and_checks": ["ωB97M-V without its VV10 term, in PySCF, with all electrons in x2c-TZVPPall and diffuse functions. The polarisability is the electronic part alone, from the dipole in small static fields. The check that follows covers only the members that are marked as within it. On 16 measured polarisabilities (of hydrides, halides, three metallocenes and OsO4), ωB97M-V is off by a mean of 0.31 Å³ (3.6%), which passes the limit of 6% that was set beforehand, as do its trends."], "members": [{"member": "RhH", "ωB97M-V": 5.98}, {"member": "RhH(PF3)", "ωB97M-V": 8.67}, {"member": "RhH(PF3)2", "ωB97M-V": 12.9}, {"member": "RhH(PF3)3", "ωB97M-V": 16.1}, {"member": "RhH(PF3)4", "ωB97M-V": 19.3}]}]}